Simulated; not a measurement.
{"formula": "NiGa2", "space_group": "I4/mmm", "property": "electron–phonon coupling and superconductivity", "method": {"name": "Harmonic phonons and their coupling to the electrons by linear response in r²SCAN, without spin–orbit coupling, and then the isotropic Eliashberg equations, with an assumed μ* of 0.13, the conventional value (arXiv:cond-mat/9604124), which we take at the phonons' root mean square energy", "program": "dft", "known_error": "In our tests on 39 superconductors it gave 0.3 to 5.5 times the measured transition temperature, and typically 1.3 times, on 20 its λ was typically 1.5 times the value inferred from experiment, and a few metals that hardly superconduct, or don't, got transitions of up to 12 K."}, "notes": ["The mesh of phonons stands for a supercell 11 Å wide. The electrons' smearing of 0.4 eV, with which the phonons were calculated, can hide a weak charge-density wave. For the sums over the Fermi surface, the phonons and their coupling were interpolated onto a much denser mesh.", "In our test, V and two compounds of Ni got three to five times their measured transitions, and other crystals that are rich in V, Cr or Ni may too.", "A transition temperature of zero means that none was found down to 0.1 K.", "Our own script gets the gap at 0 K, which is Δ and not 2Δ, from the isotropic transition by Mitrović's fit, the coherence length from that gap, and the penetration depth from λ and the plasma energy, as means over directions for a crystal without defects."], "caution": "Some of these results are doubtful; see the notes after them.", "structure": {"cell": {"a": 3.986, "c": 11.192}, "sites": [["Ni", "4e", 0, 0, 0.1188], ["Ga", "4c", 0, 0.5, 0], ["Ga", "4d", 0, 0.5, 0.25]], "relaxed_in": "r²SCAN", "starting_structure": "a calculated one from the Alexandria database"}, "values": {"electron_phonon_coupling_lambda": 0.39, "lambda_by_the_element_that_moves": {"Ni": 0.1, "Ga": 0.29}, "three_lowest_branches_share_of_lambda_percent": 31, "most_strongly_coupled_share_of_the_zone_that_gives_half_of_lambda_percent": 43, "superconducting_temperature_K": 0.24, "superconducting_temperature_at_other_mu_star_K": {"0.10": 0.59, "0.16": 0}, "superconducting_temperature_anisotropic_K": 0.36, "superconducting_temperature_by_mcmillans_formula_K": 0.27, "superconducting_temperature_by_allen_and_dynes_formula_K": 0.28, "superconducting_gap_meV": 0.036, "london_penetration_depth_nm": 35, "coherence_length_nm": 3600, "sommerfeld_coefficient_with_phonon_enhancement_mJ_per_K2_per_mol_of_formula_units": 3.4, "states_of_both_spins_at_fermi_level_per_eV_per_atom": 0.35, "plasma_energy_eV": 6.7, "root_mean_square_fermi_speed_1e6_m_per_s": 0.86, "coupling_weighted_logarithmic_mean_phonon_energy_meV": 15, "coupling_weighted_root_mean_square_phonon_energy_meV": 18, "lambda_times_mean_square_phonon_energy_meV2": 120, "phonon_energy_below_which_half_of_lambda_lies_meV": 15, "highest_phonon_energy_meV": 39}, "ground_state": {"method": "r²SCAN", "program": "dft", "energy_above_hull_meV_per_atom": 30, "magnetic_order": "none"}, "notes_on_the_results": {"notes": ["The anisotropic transition temperature is from equations that let the gap vary over the Fermi surface, and follow the density of states away from the Fermi level. At a quarter of that temperature, the middle 90% of the states at the Fermi level have gaps of 0.028 to 0.072 meV, a spread of 95% of their mean. With a transition under 1 K, that spread is unsure, and isn't among the values.", "With an eighth of the points on the mesh for the Fermi surface, λ comes out within 1%, and the transition within 0.1 K. The full mesh's density of states is within 3% of the converged one. The phonons' own mesh wasn't refined. At q = (0.5, 0, 0.5) in the reciprocal axes of the cell that is given, where a distortion would double the primitive cell, the phonons are merely interpolated, so an instability there could be missed."]}, "run_times": {"this_property": ["r²SCAN single point, 2 runs (6 atoms): 6 s (100 k-points) and 9 s (972 k-points) on 4 vCPUs (Intel Xeon).", "r²SCAN relaxation (6 atoms, 512 k-points, 5 steps): 12 s on 4 vCPUs (Intel Xeon).", "r²SCAN DFPT electron–phonon coupling with its ground state, Boltzmann resistivity and Eliashberg equations (6 atoms, 432 k-points, 16-point q-mesh, 8,192-point fine k- and q-mesh): 48 min on 60 vCPUs (AMD EPYC).", "Together these used 48 vCPU-hours."]}}